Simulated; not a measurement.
{"formula": "Si3N4", "space_group": "P6_3/m", "property": "point defect", "of": {"defect": "Pb on Si's site"}, "method": {"name": "HSE06 supercell at one k-point, with the atoms relaxed from where r²SCAN left them after a search in PBEsol, and corrected for its size, with r²SCAN's changes of energy in a larger supercell of 168 atoms", "program": "VASP 6.6.1, with our DFT code for the band gap and the permittivities, and pydefect 0.10.1 for the correction", "known_error": "This sort of defect wasn't checked systematically, but donors' levels deeper than 0.1 eV were 0.3 eV from measured ones on average, and anion vacancies' 0.5 eV; those tests had no larger supercell and no relaxation in the hybrid. This method failed a later check on impurities of many sorts, though it would have passed without the cases in Ge. It missed 11 of 52 measured levels, and we allowed at most a fifth. With each missed one put at a band edge, it was off by 17% of the gap on average, and a guess of mid-gap by 24%. That leaves out 54 more, which it hadn't settled or hadn't been run for. Of the 33 in hosts other than Ge it missed 2, and was off by 9%, against that guess's 24%."}, "notes": ["VASP then relaxed the perfect cell and eight of the defect's structures in HSE06, on the same lattice. The perfect cell's atoms hardly moved. The valence-band top is the perfect cell's highest level, moved by r²SCAN's step from its k-point to the true top, and the gap of 5.8 eV is HSE06's by our DFT code.", "Spin–orbit coupling is left out, and could move a level in the 6p shell of Pb by half an eV or more, though hardly one in its 6s shell.", "An electron that might trap itself beside it wasn't sought. Only the nearest neighbours are listed, so longer bonds may be left out.", "The remaining notes are on the crystal's structure and ground state.", "The gap in r²SCAN is typically 20 to 30% too narrow, by our tests."], "caution": "Some of these results are doubtful; see the notes after them.", "values": {"host_band_gap_eV": 5.77, "stable_charges": [0, -2], "further_charges_may_be_stable": true, "transition_levels": [{"charges": "0/-2", "above_valence_band_eV": 3.27, "below_conduction_band_eV": 2.5}]}, "structure": {"cell": {"a": 7.606, "c": 2.906}, "sites": [["Si", "6h", 0.1755, 0.4061, 0.25], ["N", "2c", "1/3", "2/3", 0.25], ["N", "6h", 0.3303, 0.2991, 0.25]], "relaxed_in": "r²SCAN", "starting_structure": "a measured one from the Crystallography Open Database"}, "ground_state": {"method": "r²SCAN", "program": "our DFT code", "energy_above_hull_meV_per_atom": 0, "magnetic_order": "none"}, "notes_on_the_results": {"notes": ["Charges from +2 to −4 were calculated, in a supercell of 84 atoms whose images lie 9.6 Å apart. There, at one mean-value k-point, away from Γ, VASP relaxed 37 defect structures with PBEsol, and then, with r²SCAN, the best at each charge that the defect held. A relaxation stops, often at its first step in the second functional, once it is predicted to gain under 4 meV more in the first or 8 meV in the second, and that gain is counted. One that runs out of steps may have up to 50 meV left. The size correction (after Kumagai and Oba) uses a static permittivity of 7.7.", "The study in r²SCAN has these doubts. A hole traps itself beside it by 0.24 eV, and in the perfect crystal by 0.16 eV, so the defect hardly binds it, and the energy and levels at a charge of +1 aren't counted. The hybrid started only from its structures, so a level beside a charge of +1 isn't settled here either.", "With r²SCAN, VASP also relaxed the states that are stable or nearly so in a larger supercell, of 168 atoms whose images lie 13.2 Å apart, and corrected them likewise. That changed their energies by −0.04 eV at +1, −0.05 eV at 0, +0.01 eV at −1, +0.02 eV at −2 and +0.20 eV at −4. HSE06 wasn't run in that cell, and its energies at those charges are given the same changes.", "As the Fermi level rises through the gap, the defect's charge goes from 0 to −2. (0/−2) lies 3.27 eV above the valence-band top and 2.50 eV below the conduction-band bottom. It takes more than one electron at once (negative U), and there the charge −1 lies 1.05 eV higher. No positive state was found to be stable in the gap (though the crossing (+1/0) lies only 0.08 eV inside the valence band).", "Counting from the valence-band top, the study from r²SCAN's energies, in the same gap, has (+1/0) at 0.24 eV; (0/−2) at 3.16 eV. That study's energy at a charge of +1 isn't plain r²SCAN's, whose self-interaction tends to spread a carrier. The trapped hole's energy is taken from its orbital, as calculated in the same structure without that carrier. Not all of that study's levels are settled.", "At a charge of 0, it has 4 N at 2.03 Å, where Si had 4 N at 1.73 Å. At a charge of −2, it has 4 N at 2.21 to 2.59 Å, where Si had 4 N at 1.73 Å (of which 1 N is now 3.76 Å away), and lies 1.9 Å off the site.", "The defect's own relaxation in HSE06 gained 0.04 eV at +2, 0.01 eV at +1, 0.01 eV at 0, 0.01 eV at −1, 0.01 eV at −2, 0.01 eV at −3 and 0.01 eV at −4.", "HSE06 often makes so wide a gap too narrow, by a few tenths of an eV or, in the widest, by over 2 eV, so levels may lie further from one edge or both than is given, and one just inside the true gap may be missed.", "The functionals r²SCAN and HSE06 agree that this defect can turn negative (an acceptor level), and that it is stable at a charge of 0 and −2. A level counts here however deep it is, and needn't dope the crystal. Further charges may be stable in HSE06. The defect has no settled list of charges in DD-RSH-CAM. The one level that can be compared is (0/−2): r²SCAN, HSE06 and DD-RSH-CAM put it 55%, 57% and 59% of the way up their gaps, and differ by 4% of the gap. Levels that aren't settled in DD-RSH-CAM are left out of this comparison, and the functionals may differ more on those. These results aren't independent: each hybrid starts from r²SCAN's structures and spins and tries no other charge, and r²SCAN takes HSE06's band edges.", "Across a series of dopants on Si's site in this crystal, r²SCAN, HSE06 and DD-RSH-CAM mostly agree on the trend of the levels that all three give as values. Among 17 dopants, 121 pairs of those levels have the same charges and lie at least 5% of the gap apart in some functional, and all three put 120 of these pairs in the same order. That leaves out any level that one of them doesn't settle, on which they may agree less. On whether a dopant can turn positive, negative, both or neither anywhere in the gap, they agree for 11 of the 12 whose stable charges all three give."]}, "run_times": {"this_property": ["Our DFT code, r²SCAN single point (14 atoms, 72 k-points): 5 s on 4 vCPUs (AMD EPYC).", "Our DFT code, HSE06 single point with band energies (14 atoms, 63 k-points, bands at 6 k-points): 34 s on 16 vCPUs (AMD EPYC).", "Our DFT code, r²SCAN single point with band energies (14 atoms, 160 k-points, bands at 4 k-points): 6 s on 4 vCPUs (AMD EPYC).", "Our DFT code, r²SCAN DFPT Γ-point phonons, permittivity and Born charges with their ground state (14 atoms, 72 k-points, further k-points of its own for the field's response): 18 s on 16 vCPUs (AMD EPYC).", "pydefect, finite-size charge corrections, 52 runs: 2 to 7 s each on 4 vCPUs (AMD EPYC), summing to 2.5 min.", "Its runs, timed or not, include those on the perfect crystal, and the semilocal search for the defect's structures."]}}